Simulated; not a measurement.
{"formula": "Li2CdPb", "space_group": "Fm-3m", "property": "Bader charges", "method": {"name": "r²SCAN, with Bader's analysis of the density", "program": "our DFT code", "known_error": "In our tests on over 100 crystals, our DFT code's and VASP's mean charges of an element differed by 0.01 e in the median, and by about 0.3 e at most, in perchlorates, where our DFT code's match a calculation with all the electrons."}, "notes": ["A Bader charge is not an oxidation state: in a salt it's usually smaller, and in an alloy it also counts how the atoms share the space.", "Our own script averages the atoms' charges, and gives any maximum of the density on a bond between two like atoms of a non-metal or metalloid to those atoms.", "Electrons between the atoms, as in an electride, count as an atom's unless the density has a maximum there.", "The values leave out spin–orbit coupling."], "structure": {"cell": {"a": 6.798}, "sites": [["Li", "8c", 0.25, 0.25, 0.25], ["Cd", "4a", 0, 0, 0], ["Pb", "4b", 0.5, 0.5, 0.5]], "relaxed_in": "r²SCAN", "starting_structure": "a calculated one from the Materials Project"}, "values": {"mean_charges_e": {"Li": 0.86, "Cd": -0.53, "Pb": -1.18}, "mean_basin_volumes_Å3": {"Li": 3.8, "Cd": 30.5, "Pb": 40.5}}, "ground_state": {"method": "r²SCAN", "program": "our DFT code", "energy_above_hull_meV_per_atom": 11, "magnetic_order": "none"}, "notes_on_the_results": {"notes": ["The remaining notes are on the crystal's structure and ground state.", "Spin–orbit coupling takes the ground state's density of states at the Fermi level from 0.30 to 0.24 per eV per atom."]}, "run_times": {"this_property": ["Our DFT code, r²SCAN single point with Bader charges (4 atoms, 14×14×14 k-mesh): 8 s on 4 vCPUs (AMD EPYC)."]}}